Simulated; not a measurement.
{"formula": "YFeO3", "space_group": "Pnma", "property": "each d shell's own U and V, and the gap and moments with them", "method": {"name": "linear response for U and V, starting from the crystal as relaxed in r²SCAN+U (U = 2.5 eV on Fe)", "program": "dft", "settings": {"element": "Fe"}, "run_in": "PBEsol+U+V", "as_run": ["The DFT code calculated U and V by linear response in PBEsol, in the ground state's magnetic order and with no atom moved, and repeated that until they were self-consistent."], "by_quantity": ["band gap, spin moment of Fe: PBEsol with its own U and V"], "in_general": "U, the repulsion within a d shell, and V, that with the ligands' p shells, come from their occupations' response to shifted levels, self-consistently in PBEsol, on the ground state's structure and magnetic order. A U belongs to its functional and orbitals, here the 2+ ions'. Gaps missed measured ones by 0.7 eV on average. A 3d oxide's valence top can be falsely O p, as in LiCoO₂. The DFT code calculates the states, their responses and each U and V. Our own scripts take means, gaps and orbitals' shares from its outputs, and the middle of any V that it gives only as a range.", "caveats": ["U and V are calculated, but the orbitals on which they act were chosen here partly for giving gaps nearer to some measured ones, perhaps including this crystal's."]}, "notes": ["The DFT code calculated U and V by linear response in PBEsol, in the ground state's magnetic order and with no atom moved, and repeated that until they were self-consistent."], "structure": {"cell": {"a": 5.601, "b": 7.629, "c": 5.285}, "sites": [["Y", "4c", 0.0687, 0.25, 0.4811], ["Fe", "4a", 0, 0, 0], ["O", "4c", 0.459, 0.25, 0.6127], ["O", "8d", 0.1958, 0.558, 0.6929]], "relaxed_in": "r²SCAN+U (U = 2.5 eV on Fe)", "starting_structure": "a measured one from the Crystallography Open Database"}, "values": {"mean_U_by_linear_response_in_eV": 6.16, "mean_V_to_the_ligands_by_linear_response_in_eV": 1.05, "band_gap_by_PBEsol+U+V_in_eV": 3.27, "largest_moment_of_an_atom_by_PBEsol+U+V_in_μB": 3.88, "d_share_of_the_valence-band_top_by_PBEsol+U+V_in_%": 16}, "notes_on_the_results": {"notes": ["U: Fe 6.16 and Y 2.71 eV. V: Fe–O 1.05 eV at 2.01 to 2.03 Å; Y–O 0.84 eV at 2.23 Å and 0.49 eV at 2.70 Å, with 0.62 to 0.78 eV at lengths between. The Y–O bonds of 3.20 Å take the V of those of 2.23 Å, here and in the mean, since they join the same two atoms of the cell.", "Raising the d levels of one Fe atom drives electrons out of its shell at 0.192 per eV with the potential held, and at 0.0928 once the other electrons have responded. U is roughly the difference of those two rates' reciprocals.", "Occupations of the natural d orbitals, out of 1: Fe, 5.79 electrons, majority 0.99 × 5 and minority 0.28 × 2, 0.09 × 3; Y, 1.29 electrons, 0.17, 0.16, 0.11 × 2, 0.09 of each spin.", "Band gap: U and V give 3.27 eV, the same U alone gives 3.01 eV, and plain PBEsol gives 0.54 eV.", "Moments within atomic spheres, with U and V, with the same U alone and with neither, in turn: Fe 3.88, 3.94 and 3.51 μB.", "Within 0.3 eV of the k-mesh's band edges, the valence band is 81% O p and 14% Fe d, and the conduction band 86% Fe d, 7% O p and 4% Y d. Here d is counted on the 2+ ions' orbitals. So large a U sinks the filled d levels too far: the top came out mostly O p even in oxides whose real top is a 3d shell's, such as LiCoO₂, so this can't show whether the real top is d or p."]}, "run_times": {"this_calculation": ["PBEsol+U+V self-consistent Hubbard parameters by DFPT with ground states and bands (20 atoms, 8 k-points, 4-point q-mesh, spin-polarised): 3.7 min on 16 vCPUs (AMD EPYC)."]}}